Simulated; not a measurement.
{"formula": "Sc2Se3", "space_group": "R-3m", "property": "refractive index and optical absorption", "method": {"name": "r²SCAN+rVV10 by independent particles, moved to HSE06's gap, without excitons, local fields, phonons or spin–orbit coupling", "program": "dft", "known_error": "In our tests on 54 crystals with direct gaps over 1.2 eV, it missed the refractive index measured below the gap by 3% on average, while Abbe numbers were about a quarter too high, and absorption near the edge was often only half the measured."}, "notes": ["Local fields would lower the index and the absorption most for light polarised perpendicular to its layers. In our tests on four layered semiconductors, that index less the one within the layers was 0.2 to 0.6 too high, so a large birefringence may be half the real one, and a small one many times too small or of the wrong sign.", "The onsets share the error of HSE06's gap. In our tests on 150 semiconductors to which it gave 1 to 4 eV, HSE06 missed the measured gap by 0.3 eV on average, and was up to about 1 eV too narrow in ionic ones.", "Coordinates of k are in the reciprocal axes of the conventional cell.", "The remaining notes are on the crystal's structure and ground state.", "The gap in r²SCAN+rVV10 is typically 20 to 30% too narrow, by our tests."], "caution": "Some of these results are doubtful; see the notes after them.", "values": {"refractive_index_at_long_wavelengths": 2.77, "electronic_permittivity": 7.65, "refractive_index_at_589_nm": 3.09, "refractive_index_at_589_nm_by_polarisation": {"across c": 3.2, "along c": 2.86}, "birefringence_at_long_wavelengths": 0.237, "birefringence_at_589_nm": 0.342, "abbe_number": null, "onset_of_direct_absorption_at_1_per_μm_eV": 2.73, "onset_above_band_gap_eV": 0.75, "onset_of_direct_absorption_at_10_per_μm_eV": 2.92, "direct_absorption_at_589_nm_per_μm": 0, "efficiency_of_an_ideal_solar_cell_0.5_μm_thick_by_direct_absorption_percent": 5.5}, "structure": {"cell": {"a": 3.856, "c": 28.11}, "sites": [["Sc", "6c", 0, 0, 0.3964], ["Se", "3a", 0, 0, 0], ["Se", "6c", 0, 0, 0.2226]], "relaxed_in": "r²SCAN+rVV10", "starting_structure": "a calculated one from the Alexandria database"}, "ground_state": {"method": "r²SCAN+rVV10", "program": "dft", "energy_above_hull_meV_per_atom": 68, "magnetic_order": "none"}, "notes_on_the_results": {"notes": ["Every transition is moved up by 0.61 eV, which makes the least direct gap 2.72 eV, as in HSE06. The band gap in HSE06 is 1.98 eV, and without phonons nothing is absorbed between the two.", "The transition across r²SCAN+rVV10's least direct gap, at a point near k = (0.01, 0.12, 0.14), is weak: its Kane energy 2|p|²/m is 0.36 eV, as a mean over polarisations (0.37 across c and 0.34 along c). The first transition at that point whose mean Kane energy is 1 eV or more lies 0.39 eV higher.", "Up to 10 eV, the mean ε₂, smoothed by 0.1 eV, has peaks of 12 at 4.9 eV and 4.8 at 8.0 eV.", "The mean index rises by 0.3781 from 656 to 486 nm, for an Abbe number of 5.5, which doesn't count, since the crystal absorbs at or near those wavelengths.", "Sunlight (AM1.5G) offers 15.0 mA/cm² above the band gap of 1.98 eV, of which a film 500 nm thick on a mirror, with no reflection at its front, absorbs 3.6 by direct transitions. With only the radiative loss of a perfect absorber with that gap, a film's efficiency would be 5.5%. With so indirect a gap a real film also absorbs with a phonon's help, as silicon does, and could be far more efficient.", "Spin–orbit coupling, which is left out, narrows the band gap by 0.06 eV, and may move the onsets by as much.", "The remaining notes are on the crystal's structure and ground state.", "The crystal lies 68 meV per atom above another structure of this formula, one from the Materials Project in space group Fddd."]}, "run_times": {"this_property": ["HSE06 single point with band energies (5 atoms, 121 k-points, bands at 5 k-points): 18 s on 16 vCPUs (AMD EPYC).", "r²SCAN+rVV10 single point with independent-particle optics (5 atoms, 169 k-points, 68 bands, k·p interpolation between the k-points): 26 s on 4 vCPUs (AMD EPYC).", "r²SCAN+rVV10 single point with independent-particle optics (5 atoms, 169 k-points, 1 k-point for the optics, 20 empty bands): 9 s on 4 vCPUs (AMD EPYC).", "Together these used 7.1 vCPU-minutes."]}}